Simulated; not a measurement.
{"formula": "BaZnSbH", "space_group": "P3m1", "property": "refractive index and optical absorption", "method": {"name": "r²SCAN by independent particles, moved to HSE06's gap, without excitons, local fields, phonons or spin–orbit coupling", "program": "dft", "known_error": "In our tests on 54 crystals with direct gaps over 1.2 eV, it missed the refractive index measured below the gap by 3% on average, while Abbe numbers were about a quarter too high, and absorption near the edge was often only half the measured."}, "notes": ["If p, d or f levels of Sb form a band edge, spin–orbit coupling mixes them, which can shrink the spread between polarisations.", "The onsets share the error of HSE06's gap. In our tests on 150 semiconductors to which it gave 1 to 4 eV, HSE06 missed the measured gap by 0.3 eV on average, and was up to about 1 eV too narrow in ionic ones.", "The remaining notes are on the crystal's structure and ground state.", "The gap in r²SCAN is typically 20 to 30% too narrow, by our tests.", "With spin–orbit coupling a gap in r²SCAN is usually too narrow, so it needn't be nearer the real one than the gap without."], "caution": "Some of these results are doubtful; see the notes after them.", "values": {"refractive_index_at_long_wavelengths": 3.07, "electronic_permittivity": 9.43, "refractive_index_at_589_nm": 4.06, "refractive_index_at_589_nm_by_polarisation": {"across c": 4.42, "along c": 3.22}, "birefringence_at_long_wavelengths": 0.416, "birefringence_at_589_nm": 1.203, "abbe_number": null, "onset_of_direct_absorption_at_1_per_μm_eV": 1.99, "onset_above_band_gap_eV": 0.34, "onset_of_direct_absorption_at_10_per_μm_eV": 2.14, "direct_absorption_at_589_nm_per_μm": 5.8, "efficiency_of_an_ideal_solar_cell_0.5_μm_thick_by_direct_absorption_percent": 18.1}, "structure": {"cell": {"a": 4.563, "c": 5.22}, "sites": [["Ba", "1a", 0, 0, 0], ["Zn", "1b", "1/3", "2/3", 0.4201], ["Sb", "1c", "2/3", "1/3", 0.5353], ["H", "1b", "1/3", "2/3", 0.0945]], "relaxed_in": "r²SCAN", "starting_structure": "a calculated one from the Alexandria database"}, "ground_state": {"method": "r²SCAN", "program": "dft", "energy_above_hull_meV_per_atom": 0, "magnetic_order": "none"}, "notes_on_the_results": {"notes": ["Every transition is moved up by 0.38 eV, which makes the least direct gap 1.98 eV, as in HSE06. The band gap in HSE06 is 1.65 eV, and without phonons nothing is absorbed between the two.", "The transition across r²SCAN's least direct gap, at A, is allowed: its Kane energy 2|p|²/m is 10.63 eV, as a mean over polarisations (16 across c and 0.00 along c). That is summed over the 2 transitions within about 0.03 eV of the lowest.", "Some polarisation reaches 1 per μm at 1.99 eV, and at 2.22 eV all of them do, a spread of 0.23 eV. By axis, it is first reached at 1.99 eV across c and 2.22 eV along c.", "Up to 9 eV, the mean ε₂, smoothed by 0.1 eV, has a peak of 19 at 3.4 eV.", "Light of 589 nm lies above the direct gap, so the index there is the real part of a complex one, which we haven't tested and which can change fast with the wavelength. The mean index rises by 0.2290 from 656 to 486 nm, for an Abbe number of 13.4, which doesn't count, since the crystal absorbs at or near those wavelengths.", "Sunlight (AM1.5G) offers 23.9 mA/cm² above the band gap of 1.65 eV, of which a film 500 nm thick on a mirror, with no reflection at its front, absorbs 14.6 by direct transitions. With only the radiative loss of a perfect absorber with that gap, a film's efficiency would be 18.1%. With so indirect a gap a real film also absorbs with a phonon's help, as silicon does, and could be far more efficient.", "Spin–orbit coupling, which is left out, narrows the least direct gap by 0.21 eV, and may move the onsets by as much. The absorption at 589 nm could then be much stronger."]}, "run_times": {"this_property": ["HSE06 single point with band energies (4 atoms, 144 k-points, bands at 1 k-point): 19 s on 16 vCPUs (Intel Xeon).", "r²SCAN single point with independent-particle optics (4 atoms, 180 k-points, 43 bands, k·p interpolation between the k-points): 25 s on 4 vCPUs (Intel Xeon).", "r²SCAN single point with independent-particle optics (4 atoms, 180 k-points, 1 k-point for the optics, 13 empty bands): 10 s on 4 vCPUs (Intel Xeon).", "Together these used 7.4 vCPU-minutes."]}}